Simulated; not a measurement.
{"material": "amorphous Sn₄₃Zn₃₄Ga₂₃ oxide", "family": "amorphous oxide semiconductors", "design": {"base": "Sn", "second": "Zn", "second_percent": 34, "third": "Ga", "third_percent": 23, "fourth": null, "fourth_percent": 0}, "nominal_atomic_percent": {"Ga": 9.04, "O": 60.71, "Sn": 16.9, "Zn": 13.36}, "method": "One cell of this glass, which learned potentials quenched from the melt and DFT then relaxed. One cell's values scatter about the glass's. Springs kept the hot anions from pairing. So fast a quench leaves more disorder than a real glass has, and the composition may really crystallise or unmix. VASP then calculated the cells in r²SCAN+rVV10 at one k-point, without spin. A cell counts as relaxed if no force is over 0.15 eV/Å. A learned potential proposes how the ions follow a strain or a field, and directions in which it slides are pinned. That can leave one cell's modulus a fifth too high. The moduli are Voigt's averages, an upper bound. Neighbours are counted within 1.32 times the cation's usual distance to its three nearest anions, and their means are over the cations. The mean bond length averages each kind of bond's median. The formation energy is from the elements' crystals and molecules, whose runs had their own cutoff and k-meshes, with no correction. The electrons' responses are plain r²SCAN's. ε∞ is from our DFT code, by perturbation theory on a 3×3×3 mesh, with the cells as VASP had relaxed them. The ions' part of κ is VASP's, with Born charges from a finite field at one k-point. The spectrum is VASP's, of independent electrons on a 3×3×3 mesh, with the empty bands raised by HSE06's shift. Tauc's line is fitted where α is 30,000 to 200,000 per cm, and no gap is given where it ends well below the cells' lowest transitions. The index is at 633 nm, from our DFT code's ε∞, with that spectrum's dispersion.", "check_against_measurements": {"summary": "Against measurements on dense films and bulk glasses of oxides and oxynitrides, this method's mean error, and its root-mean-square error in a change, were: density 1% low and 5% (45 cases); Young's modulus 18% low and 21% (29 cases); index 1% high and 3% (34 cases); dielectric constant κ 3% low and 37% (76 cases); Tauc gap 13% low and 23% (31 cases, and 1 with no value). Over amorphous materials of all sorts, they were 1% high and 2% for 50 bond lengths, and 1% high and 13% for 53 coordination numbers. No formation energy or thermal conductivity was compared. Those cases had ε∞ from VASP's finite field at one k-point, so the index and κ with our DFT code's ε∞ haven't been compared with measurements.", "properties": {"density": {"bar": "met", "least_change_taken_as_resolved": "12%"}, "Young's modulus": {"bar": "missed, with an error in a change of 21% (23% among films), against a bar of 11% and 64% for predicting no change", "least_change_taken_as_resolved": "26%"}, "refractive index": {"bar": "missed, with an error in a change of 4.1% among films, against a bar of 3.5% and 19% for predicting no change", "least_change_taken_as_resolved": "7%"}, "dielectric constant κ": {"bar": "missed, with an error in a change of 37% (45% among films), against a bar of 15% and 90% for predicting no change", "least_change_taken_as_resolved": "57%"}, "mean bond length": {"bar": "missed, with an error in a change of 2.7% among films, against a bar of 2% and 22% for predicting no change", "least_change_taken_as_resolved": "4%"}, "mean coordination number": {"bar": "missed, with an error in a change of 13% (15% among films), against a bar of 10% and 69% for predicting no change", "least_change_taken_as_resolved": "17%"}}}, "atoms_in_the_cell": {"Ga": 8, "O": 60, "Sn": 17, "Zn": 14}, "density_g_per_cm3": 6.103, "youngs_modulus_gpa": 118.998, "mean_coordination": 5.154, "mean_bond_length_angstrom": 2.019, "formation_energy_ev_per_atom": -1.759, "static_dielectric_constant": 13.862, "refractive_index": 2.084, "bulk_modulus_gpa": 121.781, "shear_modulus_gpa": 44.497, "electronic_dielectric_constant": 4.147, "hse06_gap_between_levels_at_gamma_ev": 2.516, "failures": [], "structure_from_the_learned_potential": {"cubic_cell_side_angstrom": 10.668, "positions_angstrom": {"Ga": [[8.063, 2.95, 5.292], [10.391, 9.62, 0.759], [4.374, 1.828, 9.538], [0.386, 3.343, 9.099], [1.092, 6.05, 7.298], [7.092, 0.493, 10.292], [5.774, 0.206, 4.184], [9.615, 0.933, 7.479]], "O": [[8.134, 0.12, 8.19], [2.178, 10.249, 9.229], [9.529, 2.07, 6.001], [9.188, 2.531, 1.548], [1.081, 8.092, 0.61], [4.904, 9.041, 4.699], [5.33, 6.538, 10.273], [10.267, 9.476, 9.499], [7.045, 10.008, 3.098], [4.358, 1.091, 3.411], [1.054, 3.351, 0.14], [0.897, 0.31, 1.336], [6.271, 1.911, 9.303], [1.221, 7.973, 7.174], [0.305, 10.602, 6.457], [1.69, 5.417, 2.12], [6.54, 1.32, 1.23], [2.229, 7.523, 4.213], [4.491, 6.928, 2.656], [5.274, 7.683, 7.685], [9.576, 0.443, 3.674], [2.457, 2.469, 2.317], [8.591, 10.629, 0.631], [2.706, 5.56, 10.343], [2.904, 9.935, 6.416], [8.149, 7.715, 9.841], [7.149, 2.041, 3.967], [2.555, 4.488, 4.725], [0.149, 3.011, 3.653], [10.239, 8.315, 4.914], [4.749, 4.493, 8.048], [7.719, 7.887, 4.788], [7.111, 5.396, 8.309], [5.977, 0.187, 6.036], [0.307, 1.596, 8.512], [4.532, 4.242, 2.276], [2.973, 5.957, 6.998], [0.164, 5.52, 5.796], [3.848, 0.841, 0.332], [4.795, 10.48, 8.508], [6.832, 4.353, 0.659], [5.36, 6.153, 5.236], [1.645, 10.56, 3.99], [3.279, 2.128, 8.122], [1.925, 2.036, 5.963], [1.408, 4.209, 7.852], [7.903, 4.874, 5.352], [3.219, 7.986, 9.381], [8.983, 7.192, 7.327], [9.541, 5.735, 0.43], [9.332, 8.628, 1.978], [7.072, 2.968, 6.847], [7.043, 7.026, 2.174], [4.693, 3.449, 5.634], [3.442, 9.286, 1.549], [6.115, 9.477, 10.528], [9.326, 3.983, 9.166], [9.729, 5.845, 3.512], [0.363, 6.463, 9.016], [4.382, 3.401, 10.513]], "Sn": [[1.386, 8.953, 5.361], [0.772, 4.887, 3.882], [4.795, 9.396, 6.76], [6.17, 4.759, 6.509], [1.962, 0.702, 7.577], [4.006, 9.656, 10.254], [8.942, 6.008, 9.036], [9.152, 6.603, 5.375], [3.017, 3.682, 6.728], [2.788, 4.003, 0.972], [1.235, 8.43, 9.185], [5.985, 7.573, 3.924], [8.134, 1.108, 2.428], [0.379, 1.357, 4.756], [2.775, 0.415, 2.223], [5.611, 5.797, 1.406], [3.938, 6.192, 8.837]], "Zn": [[6.31, 3.989, 9.417], [9.08, 6.731, 1.973], [8.812, 8.904, 8.359], [6.397, 7.835, 9.224], [3.878, 3.022, 3.878], [5.568, 2.833, 1.424], [3.452, 6.255, 4.982], [2.587, 7.662, 2.25], [0.828, 6.107, 0.371], [6.552, 1.26, 7.46], [8.776, 3.972, 0.509], [0.384, 2.179, 1.621], [8.95, 9.266, 3.855], [7.474, 8.901, 1.237]]}}, "structure_relaxed_by_dft": {"cubic_cell_side_angstrom": 10.659, "positions_angstrom": {"Ga": [[8.047, 2.952, 5.275], [10.387, 9.619, 0.756], [4.366, 1.838, 9.535], [0.381, 3.345, 9.096], [1.1, 6.049, 7.287], [7.134, 0.491, 10.225], [5.794, 0.238, 4.181], [9.593, 0.931, 7.494]], "O": [[8.1, 0.132, 8.25], [2.184, 10.244, 9.227], [9.502, 2.058, 6.004], [9.181, 2.538, 1.577], [1.082, 8.082, 0.612], [4.876, 9.036, 4.688], [5.327, 6.549, 10.273], [10.266, 9.473, 9.476], [7.039, 9.984, 3.083], [4.361, 1.1, 3.403], [1.049, 3.361, 0.149], [0.911, 0.311, 1.337], [6.256, 1.931, 9.283], [1.237, 7.971, 7.163], [0.29, 10.588, 6.462], [1.691, 5.418, 2.132], [6.55, 1.312, 1.191], [2.203, 7.502, 4.204], [4.476, 6.92, 2.649], [5.279, 7.664, 7.665], [9.566, 0.44, 3.67], [2.44, 2.466, 2.32], [8.619, 10.632, 0.625], [2.709, 5.565, 10.35], [2.904, 9.932, 6.414], [8.145, 7.714, 9.847], [7.12, 2.003, 3.963], [2.548, 4.483, 4.733], [0.137, 3.018, 3.669], [10.229, 8.304, 4.919], [4.75, 4.48, 8.052], [7.7, 7.888, 4.799], [7.105, 5.407, 8.305], [6.018, 0.153, 6.033], [0.307, 1.592, 8.519], [4.534, 4.229, 2.292], [2.985, 5.95, 6.991], [0.147, 5.51, 5.802], [3.841, 0.842, 0.339], [4.796, 10.469, 8.488], [6.823, 4.348, 0.665], [5.365, 6.147, 5.211], [1.646, 10.555, 3.991], [3.283, 2.123, 8.103], [1.914, 2.033, 5.962], [1.412, 4.206, 7.85], [7.886, 4.877, 5.329], [3.226, 7.982, 9.367], [8.977, 7.189, 7.325], [9.531, 5.727, 0.427], [9.325, 8.618, 1.977], [7.062, 2.977, 6.842], [7.04, 7.01, 2.174], [4.696, 3.44, 5.636], [3.448, 9.273, 1.549], [6.125, 9.473, 10.502], [9.304, 3.977, 9.152], [9.716, 5.839, 3.51], [0.363, 6.458, 9.008], [4.367, 3.407, 10.52]], "Sn": [[1.386, 8.948, 5.352], [0.769, 4.891, 3.893], [4.793, 9.378, 6.746], [6.16, 4.769, 6.507], [1.957, 0.699, 7.577], [4.02, 9.647, 10.248], [8.934, 6.008, 9.035], [9.134, 6.601, 5.369], [3.014, 3.675, 6.719], [2.783, 4.005, 0.988], [1.243, 8.421, 9.177], [5.976, 7.587, 3.909], [8.127, 1.09, 2.408], [0.368, 1.358, 4.758], [2.784, 0.414, 2.226], [5.604, 5.789, 1.408], [3.939, 6.181, 8.837]], "Zn": [[6.324, 3.978, 9.406], [9.08, 6.726, 1.971], [8.807, 8.893, 8.349], [6.394, 7.831, 9.204], [3.883, 3.023, 3.88], [5.566, 2.817, 1.418], [3.459, 6.251, 4.95], [2.56, 7.644, 2.234], [0.825, 6.094, 0.375], [6.501, 1.278, 7.442], [8.764, 3.964, 0.522], [0.388, 2.179, 1.626], [8.937, 9.253, 3.856], [7.48, 8.873, 1.201]]}}, "run_times": ["r²SCAN response to a field in our DFT code, 4 runs (99 to 102 atoms): 26 to 32 s each on one H100."]}